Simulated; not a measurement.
{"formula": "NaCdAlF6", "space_group": "Pnma", "property": "lattice thermal conductivity", "of": {"temperature_K": 300}, "method": {"name": "the phonons' Boltzmann equation with three-phonon, four-phonon and isotope scattering, and wave-like tunnelling between branches, on forces from r²SCAN", "program": "The DFT code, phono3py 4.13 and FourPhonon 1.3, with our own scripts for the force constants", "known_error": "In our test of r²SCAN near 300 K on 7 crystals with such strongly damped phonons, it was typically a factor of 1.4 from the measured value, and mostly too low."}, "notes": ["The conductivity is a mean over directions, for the perfect lattice as it is at 0 K, whether or not that survives to this temperature.", "The force constants were fitted to the forces in 40 randomly displaced supercells, with Born charges found by perturbation theory with r²SCAN.", "The strongest bonds set the cubic forces' share, which says little of a loosely held atom.", "The carriers' medians are weighted by the heat that each mode carries, and that of the free path needn't be the product of the other two. These medians follow whichever modes still carry the heat, so more scattering can raise them.", "The carriers' speed along a direction is only its part that way, and the figures that name no direction are of the mean.", "Branches are counted from the lowest at each wavevector.", "The phonons' mesh has 165 wavevectors, and a listed mode's share of the heat is that of all its equivalent wavevectors together. The modes nearest Γ also stand for the longer waves that the mesh misses, so their shares, and those of the lowest frequencies, depend on the mesh.", "Tunnelling between branches is in the conductivity, and is left out of the shares of the heat and of the medians.", "Wavevectors q are in the reciprocal axes of the conventional cell.", "The remaining notes are on the crystal's structure and ground state.", "The gap of a halide in r²SCAN is typically 25 to 35% too narrow, by our tests."], "caution": "Some of these results are doubtful; see the notes after them.", "structure": {"cell": {"a": 12.444, "b": 3.643, "c": 9.906}, "sites": [["Na", "4c", 0.086, 0.25, 0.175], ["Cd", "4c", 0.3799, 0.25, -0.0019], ["Al", "4c", 0.1638, 0.25, 0.8182], ["F", "4c", 0.0252, 0.25, 0.8529], ["F", "4c", 0.0415, 0.25, 0.4003], ["F", "4c", 0.1436, 0.25, 0.6366], ["F", "4c", 0.1988, 0.25, 0.9949], ["F", "4c", 0.3081, 0.25, 0.7847], ["F", "4c", 0.334, 0.25, 0.3114]], "relaxed_in": "r²SCAN", "starting_structure": "a measured one from the Crystallography Open Database"}, "values": {"conductivity_W_per_m_K": 2.1, "conductivity_by_axis_W_per_m_K": {"a": 1.4, "b": 3.3, "c": 1.5}, "isotopically_pure_conductivity_W_per_m_K": 2.1, "conductivity_in_100_nm_grains_W_per_m_K": 1.7, "conductivity_by_axis_within_one_100_nm_grain_W_per_m_K": {"a": 1.2, "b": 2.9, "c": 1.1}, "frequency_below_which_heat_is_carried_in_100_nm_grains_cm-1": {"50%": 60, "90%": 515}, "percent_of_heat_by_the_lowest_three_branches_in_100_nm_grains": 44, "lattice_thermal_diffusivity_mm2_per_s": 0.75, "isochoric_heat_capacity_MJ_per_m3_K": 2.75, "heat_carriers": {"median_free_path_nm": 12, "median_speed_km_per_s": 2.4, "median_lifetime_ps": 5.9, "percent_of_heat_capacity_that_carries_half_the_heat": 0.73}, "heat_carriers_along_the_best_direction": {"median_speed_km_per_s": 1.9, "median_lifetime_ps": 2.3, "percent_of_heat_capacity_that_carries_half_the_heat": 1.2}, "heat_carriers_along_the_worst_direction": {"median_speed_km_per_s": 2.0, "median_lifetime_ps": 8.4, "percent_of_heat_capacity_that_carries_half_the_heat": 0.15}, "frequency_below_which_heat_is_carried_cm-1": {"50%": 53, "90%": 460}, "percent_of_heat_by_frequency_cm-1": {"0 to 100": 71, "100 to 200": 9, "200 to 300": 4, "300 to 400": 4, "400 to 500": 3, "500 to 600": 7, "over 600": 2}, "percent_of_heat_by_branch": {"1": 18, "2": 20, "3": 14, "4": 3, "5": 9, "6": 1, "7 to 108": 35}, "modes_that_carry_the_most_heat": [{"branch": 1, "at": "q = (0, 0, 1/5)", "equivalent_wavevectors": 2, "frequency_cm-1": 16, "speed_km_per_s": 2.4, "lifetime_ps": 77, "percent_of_heat": 4.6}, {"branch": 2, "at": "q = (0, 1/11, 0)", "equivalent_wavevectors": 2, "frequency_cm-1": 21, "speed_km_per_s": 2.7, "lifetime_ps": 35, "percent_of_heat": 3.6}, {"branch": 3, "at": "q = (0, 1/11, 1/5)", "equivalent_wavevectors": 4, "frequency_cm-1": 54, "speed_km_per_s": 4.6, "lifetime_ps": 7.4, "percent_of_heat": 3.6}, {"branch": 3, "at": "q = (0, 1/11, 0)", "equivalent_wavevectors": 2, "frequency_cm-1": 50, "speed_km_per_s": 5.2, "lifetime_ps": 8.7, "percent_of_heat": 3.3}, {"branch": 2, "at": "q = (1/3, 0, 0)", "equivalent_wavevectors": 2, "frequency_cm-1": 23, "speed_km_per_s": 2.4, "lifetime_ps": 30, "percent_of_heat": 3.0}, {"branch": 2, "at": "q = (0, 0, 1/5)", "equivalent_wavevectors": 2, "frequency_cm-1": 17, "speed_km_per_s": 2.5, "lifetime_ps": 42, "percent_of_heat": 2.8}, {"branch": 3, "at": "q = (0, 0, 1/5)", "equivalent_wavevectors": 2, "frequency_cm-1": 28, "speed_km_per_s": 4.0, "lifetime_ps": 16, "percent_of_heat": 2.7}, {"branch": 5, "at": "q = (1/3, 0, 1/5)", "equivalent_wavevectors": 4, "frequency_cm-1": 53, "speed_km_per_s": 3.9, "lifetime_ps": 6.9, "percent_of_heat": 2.6}], "heat_capacity_weighted_anharmonic_linewidth_percent_of_frequency": 5.1, "cubic_forces_at_classical_thermal_displacements_percent_of_harmonic": 18, "four_phonon_percent_of_heat_carrying_phonons_scattering": 15, "tunnelling_percent_of_conductivity": 26}, "ground_state": {"method": "r²SCAN", "program": "dft", "energy_above_hull_meV_per_atom": 0, "magnetic_order": "none"}, "notes_on_the_results": {"notes": ["The conductivity would be 14% higher without four-phonon scattering, and 1% lower in the relaxation-time approximation.", "Our own correction for the longest sound waves, which phono3py's mesh samples poorly, gives 12% of the conductivity.", "The grains' walls are taken to scatter every phonon. The conductivity in grains includes 0.53 W/(m K) of tunnelling, which was calculated again with the walls' scattering added to the modes' widths. The values by axis within one grain include tunnelling.", "Tunnelling isn't calculated again for the mean values without four-phonon scattering and with one isotope of each element, but is held at 0.53 W/(m K).", "By the fitted force constants, the lowest optical mode at Γ is 52 cm⁻¹, moving the atoms mostly along c, with 50% of its kinetic energy on Cd, 34% on F and 10% on Al; and the lowest mode of the waves that double the cell, at q = (1/2, 0, 0), is 33 cm⁻¹, moving the atoms mostly along b, with 46% of its kinetic energy on Cd and 38% on F. Under 40 cm⁻¹ the fit can be off by tens of cm⁻¹, and can hide a weak instability. A mode can be low because its atoms are heavy, so these shares needn't show which atom is held most loosely.", "At 300 K its phonons are strongly damped. Heat then also shifts their frequencies, which is left out, and can change the value by a third or more.", "A separate calculation of its harmonic spectrum, by frozen waves, found no imaginary mode at its own wavevectors."]}, "run_times": {"this_property": ["Drawing of randomly displaced supercells: 3 s on 4 vCPUs (AMD EPYC).", "r²SCAN single point, 44 runs: from 7 s (108 atoms, 4 k-points) to 36 s (180 atoms, 4 k-points) on 16 vCPUs, summing to 13 min.", "r²SCAN DFPT permittivity and Born charges with their ground state (36 atoms, 20 k-points, further k-points of its own for the field's response): 25 s on 16 vCPUs (AMD EPYC).", "phono3py and FourPhonon, phonon Boltzmann transport with three-phonon scattering and randomly sampled four-phonon processes, after a fit of force constants to given forces (36 atoms, 165 three-phonon q-points): 6.8 min on 16 vCPUs (Intel Xeon).", "Together these used 5.4 vCPU-hours."]}}